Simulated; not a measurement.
{"what": "Modifying a surface, as before an etch: added H, on bare β-Si₃N₄(10-10)", "coverage": "4 H atoms in the cell, which is 3.0 per nm², or 2/3 for each (1×1) cell of the unreconstructed face", "series": "The coverage changes, through 2, 4, 6, 8, 12 and 18 in the cell.", "method": "Plane-wave PAW DFT in our DFT code, with a smooth cutoff centred on 570 eV, a Γ-centred 2×2 mesh, a dipole correction, and Gaussian smearing of 0.02 eV, extrapolated to zero. Slabs and gases were relaxed in r²SCAN+rVV10. RPBE, rev-vdW-DF2 and HSE06 are single points on the r²SCAN+rVV10 structures and lattice, and of those only rev-vdW-DF2 has dispersion. The cell keeps the untreated lattice, so a modified layer can be strained. Energies have no zero-point, thermal or spin–orbit terms, and none is a barrier. Each slab's energy had a search for lower electronic states, spin-polarised ones included (a lighter one in HSE06). Each gas is the lowest of a few shapes, in each functional's own lowest spin, which needn't be the measured ground state.", "starting_surface": "H₁₂N₄₈Si₃₆, over 132.4 Å². The slab was cut from the bulk crystal, with six planes of Si. Its lowest layers are held at the bulk's places, and their cut bonds are capped with H. Its top was annealed with the learned potential PET-MAD-S 1.6, and r²SCAN+rVV10 then chose among several forms. This is the cleaved face, on which half of the threefold Si atoms have sunk towards a fourth N. It has states in the gap.", "search": "Basin hopping with short anneals, on the learned potentials PET-MAD-XS and PET-MAD-S (1.6), which have no spin, tried 4,512 structures, with the added atoms on the surface, in its bonds and beneath it. From the lowest, 200 more were tried on another learned potential. The surface's own atoms could move, but none was added or lost. A structure didn't count if a molecule had come off (but for a hydride that hydrogen bonds hold), if two like added atoms had bonded, if one lay among the held atoms, or if it stood over 6 Å above the starting top. DFT calculated 20 of them and relaxed 11, with PET-MAD-S choosing the optimiser's steps. DFT ranked them without spin, apart from the few that had a search for lower states, and then tried 4 of the others again with spin. The lowest in this cell needn't be the real surface's form, nor one that it can reach.", "known_errors": "This surface's values haven't been checked against measurements. On elemental metals, r²SCAN+rVV10 overbound 14 measured adatoms by a mean 12% of their bonds (0.41 eV), and RPBE erred by 5%. Against nine measured enthalpies of reactions among main-group gases, the bare electronic energies were off by a mean 2% (0.16 eV) in r²SCAN+rVV10, 8% in RPBE, 5% in rev-vdW-DF2 and 2% in HSE06. Against four of tungsten's fluorides, which also lack spin–orbit coupling, r²SCAN+rVV10 overbound by a mean 7% (0.9 eV). Removal energies haven't been checked against measurements, and aren't etch rates. They can jump by several eV between coverages, with how well the hole heals. Of about 1,600 whose remaining atoms another calculation also reached, a fifth were over 10% lower with the rest in its lowest known form. RPBE's removal energies can be far below the others'. In one test each on Si, TiN and HfO₂, relaxing the slabs in RPBE at its own volume raised them by 1, 5 and 19% (up to 0.65 eV), which closed under a fifth of that difference. A second search, twice as hard and from another seed, ended over 0.05 eV a cell above or below the first in 3 of 78 plain overlayers, and in 33 of 76 rebuilt layers. Those 33 differed by a median 3% of the mean reaction energy (0.04 eV), and four by over 10%. On the same structures and one k-point, VASP differed from our DFT code by a mean 0.7% in both 173 reaction energies (0.01 eV) and 100 removal energies (0.03 eV). Lower structures can still have been missed. A rebuilt layer's shift of levels depends on the structure that its search ended in, which all the methods share. In 76 such layers a second search moved it by a mean 22% (0.24 eV) in r²SCAN+rVV10, and by up to 2 eV, with a change of sign. It moved 78 plain overlayers' shifts by a mean 4%, and seven of those by 0.05 to 0.5 eV.", "lowest_structure_in_r²SCAN+rVV10": "Back bonds broken in the cell: 2. Added atoms that lie beneath a neighbour, other than H on N, O or a halogen: 0. These changes count from a shifted, turned or mirrored copy of the starting surface, which is nearer to this structure.", "reaction_energies_eV (negative is downhill)": [{"reaction": "1/2 H₂(g) → H(surface)", "mean_from_the_starting_surface": {"r²SCAN+rVV10": -1.68, "RPBE": -1.48, "rev-vdW-DF2": -1.56, "HSE06": -1.71}, "methods_on_its_sign": "they agree", "mean_from_2_to_4_in_the_cell": {"r²SCAN+rVV10": -1.73, "RPBE": -1.53, "rev-vdW-DF2": -1.61, "HSE06": -1.76}}, {"reaction": "H(g) → H(surface)", "mean_from_the_starting_surface": {"r²SCAN+rVV10": -4.02, "RPBE": -3.77, "rev-vdW-DF2": -3.99, "HSE06": -3.97}, "methods_on_its_sign": "they agree"}], "taking_off_an_atom": {"about": "The energy to take one atom of the surface into the gas, alone or with ligands from within 5 Å. PET-MAD-S ranked up to 12 unlike atoms that have enough within that reach, mostly with only their own and the nearest others, and DFT relaxed what the easiest of those left behind. That had no further search, so each value is an upper bound on its reaction's energy in this cell. A lone atom was taken from a modified site. Bonds and moves are net changes, since a like atom can drop into the hole. Only these products were tried.", "from_this_surface": [{"leaves_as": "NH₃(g)", "its_unpaired_electrons_in_r²SCAN+rVV10": 0, "energy_eV": {"r²SCAN+rVV10": 5.82, "RPBE": 4.29, "rev-vdW-DF2": 5.03, "HSE06": 5.49}, "methods_on_the_sign": "they agree", "bonds_cut": {"Si–N": 2, "Si–H": 2}, "net_bonds_gained_by_the_rest": {"Si–N": 1, "Si–Si": 1}, "its_ligands": "It had 1 of its 3 ligands, and took 2 from other atoms.", "atoms_tried": 3, "largest_move_of_the_rest_Å": 0.59}]}, "the_modified_layer": {"about": "All in r²SCAN+rVV10, as means over each group. For the surface's own atoms, two numbers are the values before and after the modification. Bonds are judged by distance. A back bond joins two of the starting surface's atoms, other than H and terminal groups, and counts as broken once it's 25% longer or another atom has gone into it. ICOHP (more negative for a stronger covalent bond, and not a bond energy) and the bond order ICOBI come from our DFT code's own, still provisional projection, and compare only between bonds of the same elements. Bader's charges are left out where their basins are in doubt. Löwdin's depend on the projection, and show only trends.", "added_atoms": [{"atoms": "2 H, bonded to 1 N", "height_over_those_Å": 0.68, "Bader_charge_e": 0.45, "Löwdin_charge_e": 0.35, "H–N": {"length_Å": 1.02, "ICOHP_eV": -8.6, "ICOBI": 0.8}}, {"atoms": "2 H, bonded to 1 Si", "height_over_those_Å": 1.47, "Bader_charge_e": -0.7, "Löwdin_charge_e": -0.12, "H–Si": {"length_Å": 1.474, "ICOHP_eV": -6.33, "ICOBI": 0.85}}], "lowest_and_highest_added_atom_over_the_starting_top_Å": [0.64, 1.94], "mean_distance_to_the_nearest_like_added_atom_Å": {"H": 4.26}, "the_surface's_atoms": [{"atoms": "2 N, bonded to 1 H of the added atoms", "rise_Å": -0.04, "Bader_charge_e": [-2.28, -2.04], "change_of_Löwdin_charge_e": 0.05, "back_bonds_an_atom": {"before": 2.0, "kept": 2.0}, "kept_back_bonds": {"to": "Si", "length_Å": [1.614, 1.693], "ICOHP_eV": [-10.63, -8.62], "ICOBI": [1.145, 0.843]}}, {"atoms": "2 Si, bonded to 1 H of the added atoms", "rise_Å": 0.53, "Bader_charge_e": [3.12, 3.13], "change_of_Löwdin_charge_e": -0.19, "back_bonds_an_atom": {"before": 3.0, "kept": 3.0}, "kept_back_bonds": {"to": "N", "length_Å": [1.644, 1.73], "ICOHP_eV": [-9.75, -7.83], "ICOBI": [1.032, 0.794]}}], "broken_back_bonds_in_the_cell": 2}, "levels_eV": {"about": "The edges are the highest filled and lowest empty levels on the mesh, from the vacuum over the top face. The whole slab's are often states of its untreated back, so the upper half's take only levels with a third or more of their weight above about the starting slab's middle, and can jump by 1 eV or more as a level crosses that share. They are a thin slab's, which may be surface states, and aren't the bulk's ionisation energy or electron affinity.", "edges": {"r²SCAN+rVV10": {"before": {"whole_slab": [-5.14, -3.24], "upper_half": [-5.14, -3.24]}, "after": {"whole_slab": [-5.08, -2.69], "upper_half": [-5.08, -2.69]}}, "HSE06": {"before": {"whole_slab": [-5.7, -2.94], "upper_half": [-5.7, -2.94]}, "after": {"whole_slab": [-5.64, -2.4], "upper_half": [-5.64, -2.4]}}}, "rise_of_the_vacuum_level_over_the_held_atoms'_potential": {"r²SCAN+rVV10": -0.74, "RPBE": -0.7, "rev-vdW-DF2": -0.72, "HSE06": -0.77}}, "other_structures": {"others_that_r²SCAN+rVV10_relaxed_to_within_0.01_to_0.2_eV_a_cell": 3, "some_with_other_sites_or_bonds (which needn't be the next lowest)": [{"r²SCAN+rVV10_energy_above_this_one_eV_a_cell": 0.22, "added_atoms": "2 H bonded to 1 N; 2 H bonded to 1 Si. Broken bonds of the surface's own: 0."}]}, "structure": {"about": "Relaxed in r²SCAN+rVV10, in Cartesian Å, and without its 36 deepest atoms.", "cell": [[11.558, 0.0, 0.0], [-1.572, 11.451, 0.0], [0.0, 0.0, 26.0]], "added": ["H 3.44 7.26 10.31", "H -0.92 11.06 10.31", "H 1.31 3.80 9.02", "H 7.51 8.48 9.02"], "others": ["Si 3.47 7.31 8.84", "Si -0.88 11.10 8.84", "N 9.12 7.20 8.39", "N -0.18 5.23 8.39", "N 4.10 1.46 8.38", "N 4.81 10.93 8.38", "N 1.94 3.38 8.34", "N 7.00 9.05 8.34", "N 5.13 7.00 8.33", "N 0.17 1.24 8.33", "N 9.50 3.16 8.30", "N 7.33 5.06 8.30", "N 2.95 8.85 8.28", "N 0.72 10.79 8.28", "Si 7.88 3.50 8.21", "N 2.46 6.12 8.14", "N 9.63 9.95 8.14", "Si 10.13 1.62 8.13", "Si 5.71 5.47 8.13", "Si 1.35 9.27 8.11", "N 6.81 2.28 8.10", "N 0.26 8.03 8.08", "N 9.03 0.40 8.06", "N 4.64 4.22 8.06", "Si 0.77 6.37 7.71", "Si 10.11 8.31 7.71", "Si 7.29 0.61 7.69", "Si 5.09 2.53 7.69", "Si 2.96 4.55 7.67", "Si 8.01 10.23 7.67", "Si 3.31 0.48 7.36", "Si 3.95 10.00 7.36", "Si 8.36 6.23 7.34", "Si 10.53 4.34 7.34", "Si 6.06 8.09 7.30", "Si 1.13 2.32 7.30", "N 7.04 6.94 6.39", "N -0.14 3.12 6.39", "N 2.68 10.78 6.38", "N 9.28 5.09 6.37", "N 2.14 1.33 6.35", "N 4.95 8.96 6.35", "N 2.87 4.41 5.94", "N 7.87 10.14 5.94", "N 10.06 8.23 5.94", "N 0.70 6.32 5.94", "N 7.28 0.62 5.93", "N 5.09 2.53 5.93", "Si 6.14 1.52 5.00", "Si 6.75 11.06 5.00", "Si 3.95 3.42 5.00", "Si 8.94 9.15 5.00", "Si -0.43 7.24 5.00", "Si 1.76 5.33 5.00", "Si 2.61 10.73 4.63", "Si 4.80 8.82 4.63", "Si 2.00 1.19 4.63", "Si 6.99 6.91 4.63", "Si 9.18 5.00 4.63", "Si -0.19 3.10 4.63"]}, "second_search": {"method": "A random sample of series was searched again, twice as hard and from another seed, with the same DFT. The rest of this record is the first search's.", "lowest_structure_in_r²SCAN+rVV10": "Back bonds broken in the cell: 2. Added atoms that lie beneath a neighbour, other than H on N, O or a halogen: 0.", "mean_energy_of 1/2 H₂(g) → H(surface), eV": {"r²SCAN+rVV10": -1.68, "RPBE": -1.48, "rev-vdW-DF2": -1.56}, "rise_of_the_vacuum_level_eV": {"r²SCAN+rVV10": -0.75, "RPBE": -0.71, "rev-vdW-DF2": -0.73}}, "run_times": ["r²SCAN+rVV10 relaxation of the starting surface in our DFT code, with other functionals' single points (96 atoms): 328 s on 16 vCPUs (AMD EPYC).", "r²SCAN+rVV10 relaxations of a gas in our DFT code, with other functionals' single points, 3 runs (1 to 4 atoms): 29 to 164 s each on 8 vCPUs (AMD EPYC).", "relaxations with the treatment undone, on the learned potential PET-MAD-S (1.6): 56 s on 16 vCPUs (AMD EPYC).", "HSE06 single points in our DFT code, from r²SCAN+rVV10's states (96 atoms): 635 s on 32 vCPUs (Intel Xeon).", "basin hopping on the learned potentials PET-MAD-XS and PET-MAD-S (1.6), 4 runs (100 atoms): 1,319 to 2,302 s each on 16 vCPUs (AMD EPYC, Intel Xeon).", "random changes to structures, with no calculation, 3 runs: 7 to 10 s each on 4 vCPUs (Intel Xeon).", "relaxations with a learned potential, and not DFT, 3 runs (100 atoms): 9 to 24 s each on one shared H100.", "r²SCAN+rVV10 relaxations of a coverage's candidates in our DFT code, with other functionals' single points, 3 runs (100 atoms): 1,462 to 3,385 s each on 16 vCPUs (AMD EPYC 9755, Intel Xeon).", "r²SCAN+rVV10 relaxations of the surfaces that products leave behind, in our DFT code, with other functionals' single points (96 atoms): 1,161 s on 16 vCPUs (Intel Xeon).", "HSE06 single points in our DFT code, from r²SCAN+rVV10's states (100 atoms): 39 s on one H100."]}